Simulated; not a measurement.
{"material": "amorphous Ge₂₄As₇Se₄₀Te₂₉", "family": "infrared chalcogenide glasses", "design": {"base": "Se", "second": "Ge", "second_percent": 24, "third": "As", "third_percent": 7, "fourth": "Te", "fourth_percent": 29}, "nominal_atomic_percent": {"As": 7.0, "Ge": 24.0, "Se": 40.0, "Te": 29.0}, "method": "One cell of this glass, which learned potentials quenched from the melt and DFT then relaxed. One cell's values scatter about the glass's. The melts were cooled under a load, which was chosen to bring six trial glasses near their measured densities. So fast a quench leaves more disorder than a real glass has, and the composition may really crystallise or unmix. VASP then calculated the cells in r²SCAN+rVV10 at one k-point, without spin. A cell counts as relaxed if no force is over 0.15 eV/Å. A learned potential proposes how the ions follow a strain or a field, and directions in which it slides are pinned. That can leave one cell's modulus a fifth too high. The moduli are Voigt's averages, an upper bound. Neighbours are counted within 0.4 Å of the sum of their covalent radii but not across four-membered rings, and their means are over the atoms. The mean bond length averages each kind of bond's median. The formation energy is from the elements' crystals and molecules, whose runs had their own cutoff and k-meshes, with no correction. The electrons' responses are plain r²SCAN's. The spectrum is of independent electrons on a finer mesh, with the empty bands raised by HSE06's shift. Tauc's line is fitted where α is 100,000 to 400,000 per cm. The index is at 1550 nm, from that spectrum alone. The index leaves out the defects' absorption, below the Tauc gap or under 0.25 eV in r²SCAN. A nearly gapless cell's index can be a fifth from the others'.", "check_against_measurements": {"summary": "Against measurements on chalcogenide films and glasses, this method's mean error, and its root-mean-square error in a change, were: density 3% low and 4% (32 cases, and 1 with no value); Young's modulus 14% low and 20% (32 cases); index 7% high and 11% (18 cases); dielectric constant κ 4% high and 24% (8 cases, and 2 with no value); Tauc gap 22% low and 29% (27 cases). Over amorphous materials of all sorts, they were 1% high and 2% for 50 bond lengths, and 1% high and 13% for 53 coordination numbers. Between like materials the Tauc gap did no better than predicting no change. There were too few cases to judge dielectric constant κ. No formation energy or thermal conductivity was compared.", "properties": {"density": {"bar": "met", "least_change_taken_as_resolved": "10%"}, "Young's modulus": {"bar": "missed, with an error in a change of 20%, against a bar of 13% and 44% for predicting no change", "least_change_taken_as_resolved": "22%"}, "refractive index": {"bar": "missed, with an error in a change of 11%, against a bar of 3.5% and 22% for predicting no change", "least_change_taken_as_resolved": "13%"}, "mean bond length": {"bar": "missed, with an error in a change of 2.7% among films, against a bar of 2% and 22% for predicting no change", "least_change_taken_as_resolved": "4%"}, "mean coordination number": {"bar": "missed, with an error in a change of 13% (15% among films), against a bar of 10% and 69% for predicting no change", "least_change_taken_as_resolved": "17%"}}, "failed": {"Tauc gap, between like materials": "an error in a change of 29%, against a bar of 9% and 24% for predicting no change"}}, "atoms_in_the_cell": {"As": 8, "Ge": 24, "Se": 40, "Te": 29}, "density_g_per_cm3": 4.777, "youngs_modulus_gpa": 17.497, "mean_coordination": 2.574, "mean_bond_length_angstrom": 2.506, "formation_energy_ev_per_atom": -0.069, "static_dielectric_constant": 16.066, "refractive_index": 3.309, "tauc_gap_ev": 0.912, "bulk_modulus_gpa": 13.146, "shear_modulus_gpa": 6.844, "electronic_dielectric_constant": 10.119, "hse06_gap_between_levels_at_gamma_ev": 0.946, "failures": [], "structure_from_the_learned_potential": {"cubic_cell_side_angstrom": 14.701, "positions_angstrom": {"As": [[9.45, 13.111, 5.768], [14.583, 13.625, 11.542], [0.85, 4.98, 5.564], [0.676, 11.634, 12.854], [4.916, 0.938, 13.199], [11.508, 11.201, 11.304], [3.02, 3.621, 5.119], [3.835, 10.878, 11.146]], "Ge": [[11.81, 4.206, 5.591], [3.698, 2.999, 8.51], [2.561, 12.84, 5.936], [6.048, 0.983, 9.703], [8.706, 7.311, 14.544], [8.981, 2.705, 3.752], [14.372, 5.798, 3.56], [12.995, 8.588, 5.43], [11.668, 5.162, 14.051], [3.51, 10.339, 3.248], [9.439, 9.534, 5.959], [0.659, 0.805, 8.651], [0.395, 5.439, 14.519], [1.416, 9.707, 6.151], [5.304, 10.345, 0.243], [8.336, 12.723, 14.406], [12.068, 12.757, 14.565], [9.259, 14.158, 12.599], [1.784, 7.391, 11.586], [10.352, 7.352, 11.468], [5.417, 2.607, 2.903], [7.945, 1.526, 0.432], [9.361, 5.32, 6.007], [5.741, 11.344, 6.166]], "Se": [[1.188, 4.861, 1.967], [4.786, 13.301, 5.195], [10.685, 2.018, 5.203], [2.351, 11.418, 7.751], [10.919, 8.739, 4.294], [14.002, 13.354, 1.133], [14.532, 8.196, 3.638], [11.603, 14.4, 12.95], [8.439, 1.688, 12.792], [4.815, 11.909, 1.983], [1.574, 11.522, 4.134], [14.115, 3.103, 5.781], [10.185, 11.709, 0.852], [4.517, 0.863, 7.865], [9.909, 1.802, 1.722], [2.279, 6.672, 13.786], [9.531, 5.115, 0.285], [6.97, 1.585, 4.409], [5.356, 14.139, 11.382], [13.213, 6.857, 0.014], [4.44, 4.701, 3.496], [1.795, 14.023, 10.165], [3.56, 9.87, 13.368], [6.359, 3.256, 0.809], [3.776, 2.892, 12.259], [12.121, 5.192, 3.334], [9.824, 4.289, 9.502], [13.773, 10.439, 6.615], [14.498, 6.502, 10.736], [11.617, 5.323, 11.678], [7.071, 10.966, 13.459], [8.508, 5.027, 3.772], [1.396, 3.044, 9.128], [13.13, 10.825, 13.315], [3.71, 0.955, 2.812], [8.908, 13.213, 10.457], [6.972, 14.123, 1.048], [10.949, 12.731, 3.972], [10.336, 8.622, 13.443], [4.138, 4.718, 6.946]], "Te": [[13.134, 13.648, 5.027], [12.55, 2.801, 14.6], [1.245, 0.41, 6.067], [13.255, 12.255, 9.675], [8.034, 3.672, 7.731], [7.877, 11.277, 4.549], [2.694, 14.423, 13.91], [8.301, 8.549, 2.02], [6.394, 11.758, 8.601], [7.952, 6.63, 10.735], [12.145, 3.567, 8.481], [1.331, 9.975, 10.785], [5.186, 9.283, 9.527], [11.685, 8.986, 9.907], [12.813, 6.656, 7.219], [4.752, 9.139, 5.232], [0.116, 3.268, 13.093], [8.202, 7.537, 7.016], [12.714, 0.816, 9.016], [3.7, 6.673, 10.083], [8.557, 0.637, 8.976], [10.307, 11.364, 7.587], [13.514, 0.55, 2.847], [5.498, 3.536, 10.489], [6.54, 7.075, 13.126], [5.499, 8.07, 1.535], [2.202, 1.857, 0.865], [2.493, 8.628, 1.662], [0.733, 6.621, 8.297]]}}, "structure_relaxed_by_dft": {"cubic_cell_side_angstrom": 14.734, "positions_angstrom": {"As": [[9.223, 13.497, 5.569], [14.449, 13.72, 11.709], [0.784, 5.038, 5.439], [0.775, 11.898, 13.183], [4.988, 0.838, 12.915], [11.176, 11.23, 11.366], [2.926, 3.643, 5.054], [4.199, 11.28, 12.045]], "Ge": [[11.791, 4.363, 5.317], [3.427, 3.074, 8.411], [2.548, 12.801, 6.087], [5.851, 1.027, 9.44], [8.679, 7.34, 14.498], [9.098, 2.772, 3.613], [14.421, 5.947, 3.409], [13.033, 8.71, 5.486], [11.573, 5.259, 13.682], [3.635, 10.298, 3.491], [9.615, 9.997, 5.876], [0.471, 0.796, 8.735], [0.259, 5.623, 14.328], [1.465, 9.331, 6.227], [5.464, 10.331, 0.661], [8.625, 12.503, 0.033], [12.38, 12.291, 0.047], [9.528, 13.822, 12.895], [1.738, 7.7, 11.393], [10.041, 7.487, 11.275], [5.454, 2.491, 2.89], [8.033, 1.32, 0.466], [9.397, 5.336, 5.932], [5.005, 11.049, 6.924]], "Se": [[1.136, 5.048, 1.737], [4.873, 13.103, 5.668], [10.904, 2.079, 4.932], [2.715, 11.202, 7.891], [11.195, 9.417, 4.183], [14.288, 12.873, 1.382], [14.662, 8.348, 3.742], [11.823, 14.192, 13.471], [8.484, 1.224, 12.85], [4.927, 11.941, 2.323], [1.675, 11.47, 4.273], [14.027, 3.184, 5.512], [10.447, 11.222, 0.951], [4.211, 0.983, 7.652], [10.005, 1.991, 1.537], [2.103, 6.924, 13.607], [9.454, 5.101, 14.66], [7.112, 1.602, 4.35], [5.178, 14.1, 11.013], [13.041, 6.938, 14.553], [4.407, 4.598, 3.406], [1.583, 13.984, 10.169], [3.59, 9.939, 13.981], [6.29, 2.957, 0.708], [3.496, 2.56, 12.062], [12.151, 5.438, 3.119], [9.857, 4.053, 9.389], [14.052, 10.335, 6.873], [14.386, 7.579, 10.343], [11.594, 5.641, 11.331], [7.121, 10.944, 13.799], [8.665, 5.101, 3.615], [1.14, 3.125, 9.007], [13.56, 10.539, 13.592], [3.715, 0.851, 3.002], [9.384, 12.847, 10.752], [7.366, 13.964, 1.427], [10.639, 13.313, 3.68], [10.174, 8.716, 13.28], [3.963, 4.824, 6.904]], "Te": [[12.86, 13.727, 4.938], [12.5, 2.906, 14.175], [0.984, 0.154, 6.181], [13.228, 12.147, 9.992], [8.233, 3.37, 7.49], [7.732, 11.436, 4.753], [2.975, 14.302, 14.039], [8.543, 8.43, 2.075], [6.773, 11.425, 8.776], [7.668, 6.459, 10.855], [12.163, 3.493, 8.367], [1.812, 10.468, 11.133], [5.801, 9.688, 10.637], [10.587, 9.398, 9.54], [12.744, 6.683, 7.122], [5.072, 9.009, 5.31], [0.041, 3.549, 12.788], [8.762, 7.735, 6.97], [12.599, 0.752, 9.081], [3.43, 6.775, 9.762], [8.183, 0.571, 8.651], [10.627, 12.01, 7.291], [13.818, 0.278, 2.721], [5.171, 3.549, 10.409], [6.376, 7.063, 13.31], [5.73, 7.978, 1.812], [2.35, 1.632, 0.986], [2.695, 8.479, 1.964], [0.748, 6.691, 8.087]]}}, "run_times": ["melt and quench on a learned NEP in LAMMPS, and an anneal on PET-MAD-S 1.6, 6 runs (99 to 101 atoms): 641 to 1,375 s each on 4 vCPUs (AMD EPYC, Intel Xeon).", "r²SCAN+rVV10 relaxation in VASP, 6 runs (99 to 101 atoms): 597 to 2,177 s each on 16 vCPUs (AMD EPYC, Intel Xeon).", "r²SCAN response to a field in VASP, 4 runs (99 to 101 atoms): 1,538 to 4,645 s each on 16 vCPUs (AMD EPYC, Intel Xeon).", "r²SCAN+rVV10 force constants in VASP, 4 runs (99 to 101 atoms): 454 to 749 s each on 16 vCPUs (AMD EPYC).", "r²SCAN+rVV10 elastic constants in VASP, 6 runs (99 to 101 atoms): 666 to 1,276 s each on 16 vCPUs (AMD EPYC, Intel Xeon).", "HSE06 levels in VASP, 4 runs (99 to 101 atoms): 193 to 246 s each on 16 vCPUs (AMD EPYC).", "r²SCAN optical spectrum in VASP, 4 runs (99 to 101 atoms): 507 to 735 s each on 16 vCPUs (AMD EPYC)."]}